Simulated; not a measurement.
{"formula": "EuCu6P2", "space_group": "P4/mmm", "property": "optical response and colour of a metal", "method": {"name": "r²SCAN", "program": "dft", "known_error": "In our tests on 21 metals, its reflectance near 633 nm missed the measured one by 4 percentage points in the median, but by 19 to 28 in copper, TiN and AuAl₂, and in an earlier test by 38 in VN."}, "notes": ["The spectrum is that of independent particles, without local fields or spin–orbit coupling. The free electrons' damping isn't calculated, but taken as 0.1 eV. The transitions between bands are smeared by 0.1 eV, and their lifetimes, which would smooth peaks and dips, are left out.", "A reflectance is a flat surface's at normal incidence, and the colour is that of its mirror reflection in daylight. They and ε are means over polarisations. The film is free-standing and has that mean ε, and the sunlight is AM1.5G. The sphere is far smaller than the wavelength, and a value for a range is a mean over photon energy. The dip is the lowest clear local minimum from 390 to 750 nm, and its place is only rough.", "r²SCAN puts the filled d bands of Cu too high, so any transitions from them begin too low, in a true metal by some tenths of an eV. These are the figures of the magnetic order that is given, and can change much with that order. The plasma energy and colour can be far off if the moments are false. r²SCAN misplaces the f levels of Eu, so the transitions from or to them are unreliable.", "The lowest plasmon is taken as the first energy at which ε₁ rises through zero with an ε₂ under 2, or under 5 if that zero is sharp. The strongest peak of energy loss can lie far higher. Over 8 eV ε₁ often grazes zero, so the plasmon can be many eV wide, and another zero could have counted. Its energy hasn't been tested against measurement.", "The remaining notes are on the crystal's structure and ground state.", "r²SCAN puts Eu's filled 4f levels too high, which narrows the gap of a compound of divalent Eu or closes it, and its volume can be 5% too small. It also binds trivalent Eu too weakly, by about 0.6 eV for each Eu atom beyond its usual error, in our test against measurement.", "r²SCAN can choose the wrong magnetic order in a metal."], "values": {"unscreened_plasma_energy_of_free_electrons_eV": 4.59, "polarisation_of_plasmon_and_onset": "none, as they are those of the mean ε", "lowest_plasmon_eV": 15.44, "interband_onset_eV": null, "reflectance_percent": {"450 nm": 38, "550 nm": 49, "633 nm": 51, "650 nm": 52}, "permittivity_at_633_nm": {"ε1": -3.2, "ε2": 12}, "dip_in_reflectance": {"wavelength_nm": 420, "reflectance_percent": 37}, "interband_ε2": {"0.5 eV": 42, "0.75 eV": 41, "1 eV": 37, "1.25 eV": 26, "1.5 eV": 15, "2 eV": 11, "3 eV": 8.4, "5 eV": 6.6}, "plasmonic_quality_−ε1/ε2_at_633_nm": 0.27, "colour_CIELAB": {"L*": 75, "a*": -1, "b*": 11, "C*": 11}, "sunlight_absorbed_by_an_opaque_piece_percent": 42, "daylight_through_a_10_nm_film_percent": 38, "width_of_hyperbolic_range_eV": 0.0, "absorption_of_a_small_sphere_in_water_um2_per_um3": {"400 to 700 nm": 23, "700 to 1350 nm": 7.4}, "mean_interband_ε2_from_800_to_2500_nm": 32}, "structure": {"cell": {"a": 3.918, "c": 8.48}, "sites": [["Eu", "1a", 0, 0, 0], ["Cu", "1b", 0, 0, 0.5], ["Cu", "1d", 0.5, 0.5, 0.5], ["Cu", "4i", 0, 0.5, 0.3154], ["P", "2h", 0.5, 0.5, 0.1767]], "relaxed_in": "r²SCAN", "starting_structure": "a calculated one from the Alexandria database"}, "ground_state": {"method": "r²SCAN", "program": "dft", "energy_above_hull_meV_per_atom": 28, "magnetic_order": "ferromagnetic"}, "notes_on_the_results": {"notes": ["The free electrons' plasma energy is 4.59 eV (4.6 across c and 4.7 along c). The mean ε₁ first rises through zero at 2.67 eV, but with an ε₂ of 8.0 that is too damped to count as a plasmon. The lowest zero that is sharp, or has little loss, is the plasmon at 15.44 eV.", "Up to 8 eV, the mean ε₂ of the transitions between bands has a local peak of 9.9 at 3.4 eV. It is already over 1 at 0.3 eV, the lowest energy that is looked at, so no onset is given. A clear window, in which it stays under 1 just above the plasmon, is looked for only where the plasmon lies under 5 eV.", "At 633 nm, by axis, ε is 0.88 + 11i across c and −11 + 13i along c. Depending on the polarisation, it reflects 43% across c and 69% along c, a contrast of 26 points.", "The absorption of a small sphere of it in water has no strong, clear peak between 0.5 and 5 eV, but rises to 66 μm² per μm³ by 5 eV. The sphere's plasmon needs ε₁ near −3.5 and a small ε₂.", "From 1.77 eV to 3.74 eV, ε₁ is negative for one polarisation and positive for another, and that is the widest of several such stretches. But to count as hyperbolic it has to be larger in size than ε₂ in both, and no such range is 0.05 eV wide. Within that stretch it comes nearest at 2.79 eV, where ε is 2.5 + 8.5i across c and −2.1 + 7.2i along c."]}, "run_times": {"this_property": ["r²SCAN single point with independent-particle optics (9 atoms, 648 k-points, 324-point k-mesh for the optics, 130 bands, k·p interpolation between the k-points, spin-polarised): 4.4 min on 4 vCPUs (Intel Xeon)."]}}